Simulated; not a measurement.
{"formula": "Na3NpF7", "space_group": "Cm", "property": "magnetic ground state among collinear orders", "method": {"name": "r²SCAN+U (U = 1 eV on Np)", "program": "dft", "known_error": "Our tests don't give its error for the magnetic order of a compound of Np or Pu, and it can choose the wrong order, or give one to a crystal that really has none."}, "notes": ["The moments are spins alone, and a site's is that within a sphere whose radius is about 0.4 of its atom's shortest bond.", "The values with spin–orbit coupling rest on a further run, with no atom moved and the spins started along c. All the others leave it out. A small change in an actinide's spin doesn't show that the coupling matters little.", "The moments on neptunium are the spins alone, without the orbital moment, which opposes the spin and is usually as large or larger. The real moments on neptunium, and their order, may be quite different, or they may vanish.", "With spin–orbit coupling a gap in r²SCAN+U is usually too narrow, so it needn't be nearer the real one than the gap without."], "caution": "Some of these results are doubtful; see the notes after them.", "values": {"magnetic_order": "ferromagnetic", "kind_of_order_is_decided_in_this_method": false, "net_moment_μB_per_formula_unit": 3.0, "magnetisation_T": 0.21, "site_moments_μB": {"Np": 2.58}, "with_spin_orbit": {"sizes_of_spin_moments_μB": {"Np": 2.45}, "net_spin_moment_μB_per_formula_unit": 2.86}, "without_it_on_the_same_k_points": {"sizes_of_spin_moments_μB": {"Np": 2.58}, "net_spin_moment_μB_per_formula_unit": 3.0}, "list_of_orders": [{"order": "spins opposed in none of the Np–Np pairs at 5.54 Å, all at 6.57 Å and all at 6.66 Å", "energy_meV_per_magnetic_atom": -0.4}, {"order": "spins opposed in half of the Np–Np pairs at 5.54 Å, half at 6.57 Å and none at 6.66 Å", "energy_meV_per_magnetic_atom": -0.3}, {"order": "spins opposed in half of the Np–Np pairs at 5.54 Å, half at 6.57 Å and all at 6.66 Å", "energy_meV_per_magnetic_atom": -0.3}, {"order": "spins opposed in all of the Np–Np pairs at 5.54 Å, none at 6.57 Å and all at 6.66 Å", "energy_meV_per_magnetic_atom": -0.3}, {"order": "parallel spins", "energy_meV_per_magnetic_atom": 0}]}, "structure": {"cell": {"a": 8.163, "b": 7.507, "c": 6.655, "beta": 125.91}, "sites": [["Na", "2a", 0, 0, 0], ["Na", "4b", 0.0687, 0.2272, 0.5607], ["Np", "2a", 0.5509, 0, 0.0085], ["F", "2a", 0.2297, 0, 0.8829], ["F", "2a", 0.6575, 0, 0.758], ["F", "2a", 0.8909, 0, 0.2716], ["F", "4b", 0.106, 0.2801, 0.2552], ["F", "4b", 0.42, 0.2365, 0.7598]], "relaxed_in": "r²SCAN+U (U = 1 eV on Np)", "starting_structure": "a calculated one from the Alexandria database"}, "ground_state": {"method": "r²SCAN+U", "program": "dft", "energy_above_hull_meV_per_atom": 32}, "notes_on_the_results": {"notes": ["By their coarse meshes of k-points, the list's energies can be several meV off.", "The lowest orders that were compared lie within 1 meV per magnetic atom of each other, so in this method the crystal would order only below about 10 K, if at all, unless other pairs of spins couple more strongly.", "The magnetic order is undecided, since the lowest states are too close to rank with confidence. One of them has opposed spins and no net moment, and the values are for another.", "This is the lowest state found from seven collinear starts. The list's distances and energies, per Np, are from rougher runs with fewer k-points, on the structure relaxed from parallel spins. With the full k-points, and relaxed only where that promised a gain, the best other state lies within 0.1 meV per Np of it. The list leaves out further states, from −0.3 up.", "The electrons with a U may settle in several states, and this is the lowest that a search found in this cell. A run that starts from free atoms' orbitals, with high parallel spins, ends instead in another insulating state. That lies 12 meV per atom above the lowest state that a search of the orbitals finds, with both on a starting guess that a learned potential had relaxed and DFT hadn't."]}}